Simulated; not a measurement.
{"formula": "LaTiO2N", "space_group": "Imma", "property": "electric field gradients and quadrupole couplings", "method": {"name": "r²SCAN", "program": "dft", "known_error": "In our tests on 74 crystals, 83 quadrupole couplings of various elements lay typically 10% from the measured ones, and within 25% four times in five, though small ones can be far off."}, "notes": ["The gradients are for atoms at rest. Vzz is the tensor's principal value of largest size. A coupling is the size of eQVzz/h, for the isotope's tabulated quadrupole moment Q (Stone, IAEA, INDC(NDS)-0833, 2021).", "The remaining notes are on the crystal's structure and ground state.", "The gap in r²SCAN is typically 20 to 30% too narrow, by our tests."], "caution": "Some of these results are doubtful; see the notes after them.", "values": {"sites": {"La": {"Vzz_1e21_V_per_m2": 13.7, "asymmetry": 0.44, "isotope": "139La", "quadrupole_coupling_size_MHz": 68.3, "highest_NQR_line_MHz": 14.4}, "Ti": {"Vzz_1e21_V_per_m2": -5.3, "asymmetry": 0.2, "isotope": "49Ti", "quadrupole_coupling_size_MHz": 31.6, "highest_NQR_line_MHz": 6.76}, "O": {"Vzz_1e21_V_per_m2": -1.53, "asymmetry": 0.42, "isotope": "17O", "quadrupole_coupling_size_MHz": 0.948, "highest_NQR_line_MHz": 0.275}, "N": {"Vzz_1e21_V_per_m2": -1.75, "asymmetry": 0.85, "Vzz_axis": "along b (towards a neighbouring Ti)", "isotope": "14N", "quadrupole_coupling_size_MHz": 0.863, "highest_NQR_line_MHz": 0.832}}}, "structure": {"cell": {"a": 5.519, "b": 7.952, "c": 5.571}, "sites": [["La", "4e", 0, 0.25, 0.4988], ["Ti", "4a", 0, 0, 0], ["O", "8g", 0.25, 0.0335, 0.25], ["N", "4e", 0, 0.25, 0.9359]], "relaxed_in": "r²SCAN", "starting_structure": "a calculated one from the Materials Project"}, "ground_state": {"method": "r²SCAN", "program": "dft", "energy_above_hull_meV_per_atom": 51, "magnetic_order": "none"}, "notes_on_the_results": {"notes": ["By Löwdin's projections, N's p orbital along the axis of Vzz holds 1.44 electrons, and the two across it 1.38 each on average. These counts move charge from anions to cations, so they compare only between sites with like neighbours, and to about 0.03 electron. In our tests an imbalance of under 0.2 electron followed the gradient poorly.", "Where the asymmetry is near 1, Vzz's sign and axis say little.", "The remaining notes are on the crystal's structure and ground state.", "The crystal lies 51 meV per atom above another structure of this formula, one from the Materials Project in space group I2_12_12_1."]}, "run_times": {"this_property": ["r²SCAN single point with electric field gradients (10 atoms, 300 k-points): 7 s on 4 vCPUs (AMD EPYC).", "r²SCAN single point (10 atoms, 300 k-points): 20 s on 4 vCPUs (Intel Xeon).", "Together these used 1.8 vCPU-minutes."]}}